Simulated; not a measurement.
{"formula": "Cu2InSeS2", "space_group": "Cc", "property": "relaxed structure and formation energy", "method": {"name": "r²SCAN", "program": "dft", "known_error": "On compounds other than oxides and halides in our tests, it missed measured formation enthalpies by 0.06 eV per atom and volumes by 1.6% on average. Its competing phases and elements may have used any of our builds. Put on one zero, their energies agreed within 0.13 meV per atom in nine of ten, but about one magnetic run in fifty ended in another state."}, "notes": ["A learned potential took the relaxation's first steps, and DFT finished it. No distortion of lower symmetry was looked for, except any that an order of spins or orbitals brings, so the crystal may be unstable against one.", "The hull is built from a list of measured and predicted phases of these elements, in the same method. Most of those were relaxed by a learned potential and then loosely by DFT, which in a few left the potential's cell as it was.", "In our tests the cohesive energies of 22 transition metals missed by 0.4 eV per atom on average, and a compound carries its elements' errors in proportion.", "The states at the Fermi level are averaged over about 0.1 eV.", "A label such as Cu1 counts that element's sites, in the structure's order."], "values": {"formation_energy_eV_per_atom": -0.501, "energy_above_hull_meV_per_atom": 5, "cohesive_energy_eV_per_atom": 3.61, "band_gap_eV": 0.0, "states_at_fermi_level_per_eV_per_atom": 0.48, "unenhanced_sommerfeld_coefficient_mJ_per_K2_per_mol_of_atoms": 1.13, "density_g_per_cm3": 5.12, "volume_Å3_per_atom": 20.83, "magnetic_order": "none", "dimensions_of_bonding": 3, "is_polar": true, "nearest_neighbours_Å": {"Cu–S": 2.25, "Cu–Se": 2.38, "In–S": 2.47}, "neighbours": {"Cu1": "2 S at 2.25 and 2.31 Å and 2 Se at 2.38 Å [CuS₂Se₂ tetrahedron, angles 102 to 114°]", "Cu2": "3 S (1 at 2.27, 1 at 2.28 and 1 at 2.31 Å) and 1 Se at 2.41 Å [CuS₃Se tetrahedron, angles 106 to 119°]", "In": "3 S (1 at 2.47, 1 at 2.51 and 1 at 2.52 Å) and 1 Se at 2.58 Å [InS₃Se tetrahedron, angles 105 to 113°]", "Se": "3 Cu (2 at 2.38 and 1 at 2.41 Å) and 1 In at 2.58 Å", "S1": "2 Cu at 2.31 Å and 2 In at 2.51 and 2.52 Å", "S2": "3 Cu (1 at 2.25, 1 at 2.27 and 1 at 2.28 Å) and 1 In at 2.47 Å"}, "shortest_distances_of_other_pairs_Å": {"Cu–In": 3.71, "Cu–Cu": 3.74, "In–In": 3.96}, "lowest_mixture_of_other_formulas": [{"formula": "Cu2InS3", "space_group": "Fdd2", "share_of_atoms": 0.667, "formation_energy_eV_per_atom": -0.535, "structure_is_from": "Alexandria"}, {"formula": "Cu2InSe3", "space_group": "Cc", "share_of_atoms": 0.333, "formation_energy_eV_per_atom": -0.449, "structure_is_from": "OQMD"}], "energy_above_that_mixture_meV_per_atom": 5}, "structure": {"cell": {"a": 6.745, "b": 11.7, "c": 6.699, "beta": 109}, "sites": [["Cu", "4a", 0, 0.0898, 0], ["Cu", "4a", 0.0071, 0.2544, 0.4813], ["In", "4a", 0.4976, 0.0906, 0.4955], ["Se", "4a", 0.4017, 0.4152, 0.1249], ["S", "4a", 0.3611, 0.0927, 0.1001], ["S", "4a", 0.3632, 0.262, 0.6253]], "relaxed_in": "r²SCAN", "before_relaxation": {"source": "a calculated one from the Open Quantum Materials Database", "space_group": "Cc", "cell": {"a": 6.785, "b": 11.747, "c": 6.747, "beta": 109.43}, "sites": [["Cu", "4a", 0, 0.0891, 0], ["Cu", "4a", 0.0077, 0.2541, 0.4832], ["In", "4a", 0.4941, 0.0912, 0.4962], ["Se", "4a", 0.4006, 0.415, 0.1252], ["S", "4a", 0.3605, 0.0932, 0.0999], ["S", "4a", 0.3641, 0.2635, 0.6272]]}}, "notes_on_the_results": {"notes": ["Through its 2 Se and 2 S, Cu1 shares corners with 7 Cu (Cu–S/Se–Cu 112 to 116°) and 5 In. Through its 1 Se and 3 S, Cu2 shares corners with 7 Cu (Cu–S/Se–Cu 112 to 118°) and 5 In. Through its 1 Se and 3 S, In shares corners with 10 Cu and 2 In (In–S–In 104°).", "The formation energy is relative to fcc Cu, tetragonal In, trigonal Se and orthorhombic S₈.", "No lower state came from starting with parallel or opposed spins."]}, "run_times": {"relaxation_and_ground_state": ["The learned potential PET-MAD, first guess at the structure, which DFT may not use (12 atoms): 17 s on 4 vCPUs (AMD EPYC).", "r²SCAN single point, 3 runs (12 atoms): from 28 s (135 k-points, light settings) to 36 s (160 k-points, light settings) on 4 vCPUs (AMD EPYC), summing to 93 s.", "r²SCAN single point, 9 runs: from 14 s (12 atoms, 135 k-points, spin-polarised, light settings) to 56 s (24 atoms, 80 k-points, spin-polarised, light settings) on 16 vCPUs (AMD EPYC), summing to 4.0 min.", "r²SCAN relaxation (12 atoms, 180 k-points, 5 steps): 23 s on 16 vCPUs (AMD EPYC).", "r²SCAN single point with band energies (12 atoms, 192 k-points, bands at 269 k-points): 50 s on 16 vCPUs (AMD EPYC).", "Together these used 91 vCPU-minutes."]}}